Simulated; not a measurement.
{"formula": "Bi2GeO5", "space_group": "Cmc2_1", "property": "point defect", "of": {"defect": "Cl on O's site", "site": ["O", "8b", 0.0959, 0.1682, 0.4065]}, "method": {"name": "HSE06 supercell at one k-point, with the atoms relaxed from where r²SCAN left them after a search in PBEsol, and corrected for its size, with r²SCAN's changes of energy in a larger supercell of 144 atoms", "program": "VASP 6.6.1, with our DFT code for the band gap and the permittivities, and pydefect 0.10.1 for the correction", "known_error": "Twenty donors' levels were 0.13 eV from measured ones on average, but the eight deeper than 0.1 eV were 0.3 off and the worst 1.2; those tests had no larger supercell and no relaxation in the hybrid."}, "notes": ["Only the nearest neighbours are listed, so longer bonds may be left out. An element's sites are numbered in the order in which the structure lists them.", "In such a compound of Bi, HSE06's gap may be too wide as well as too narrow, and the levels' depths err with it.", "The remaining notes are on the crystal's structure and ground state.", "With spin–orbit coupling a gap in r²SCAN is usually too narrow, so it needn't be nearer the real one than the gap without."], "caution": "The crystal's structure or ground state is in some doubt; see the notes after the results.", "values": {"host_band_gap_eV": 3.79, "stable_charges": [1, -1], "transition_levels": [{"charges": "+1/-1", "above_valence_band_eV": 2.73, "below_conduction_band_eV": 1.06}]}, "structure": {"cell": {"a": 15.722, "b": 5.519, "c": 5.401}, "sites": [["Bi", "8b", 0.1684, 0.2193, 0], ["Ge", "4a", 0, 0.3138, 0.4578], ["O", "4a", 0, 0.4163, 0.7719], ["O", "8b", 0.0959, 0.1682, 0.4065], ["O", "8b", 0.2481, 0.0146, 0.7236]], "relaxed_in": "r²SCAN", "starting_structure": "a calculated one from the Materials Project"}, "ground_state": {"method": "r²SCAN", "program": "our DFT code", "energy_above_hull_meV_per_atom": 9, "magnetic_order": "none"}, "notes_on_the_results": {"notes": ["Charges from +1 to −1 were calculated, in a supercell of 64 atoms whose images lie 9.9 Å apart. There, at one mean-value k-point, away from Γ, VASP relaxed 31 defect structures with PBEsol, and then, with r²SCAN, the best at each charge that the defect held. A relaxation stops, often at its first step in the second functional, once it is predicted to gain under 4 meV more in the first or 8 meV in the second, and that gain is counted. One that runs out of steps may have up to 50 meV left. The size correction (after Kumagai and Oba) uses a static permittivity of 21 to 41 by axis. Each of three sites of O had its own search through the charges. The numbers here are for the site O2, on which the defect costs least in r²SCAN, to within 0.05 eV, at a charge of −1.", "VASP then relaxed the perfect cell and four of the defect's structures in HSE06, on the same lattice. The perfect cell's atoms moved by up to 0.02 Å, which gained 0.08 eV, and the defect's structures were given the same moves beforehand. The valence-band top is the perfect cell's highest level, moved by r²SCAN's step from its k-point to the true top. The gap of 3.79 eV is HSE06's by our DFT code on r²SCAN's structure, plus the 0.03 eV by which relaxing widened it at the cell's k-point. These values leave out spin–orbit coupling, which narrows the ground state's gap by 0.27 eV.", "With r²SCAN, VASP also relaxed the states that are stable or nearly so in a larger supercell, of 144 atoms whose images lie 12.6 Å apart, and corrected them likewise. That changed their energies by −0.06 eV at +1, +0.01 eV at 0 and −0.04 eV at −1. HSE06 wasn't run in that cell, and its energies at those charges are given the same changes.", "As the Fermi level rises through the gap, the defect's charge goes from +1 to −1. (+1/−1) lies 2.73 eV above the valence-band top and 1.06 eV below the conduction-band bottom. It takes more than one electron at once (negative U), and there the charge 0 lies 0.56 eV higher.", "Counting from the valence-band top, the study from r²SCAN's energies, in HSE06's gap of 3.76 eV on r²SCAN's structure, has (+1/−1) at 2.63 eV.", "At a charge of +1, it has 1 Ge at 2.14 Å and 1 Bi at 2.83 Å, where O had 1 Ge at 1.72 Å and 1 Bi at 2.47 Å. At a charge of −1, it has 1 Ge at 2.33 Å and 3 Bi at 2.91 to 3.08 Å, where O had 1 Ge at 1.72 Å and 2 Bi at 2.47 Å, and lies 0.6 Å off the site, and one O atom has moved 1.5 Å away from the defect's site.", "The defect's own relaxation in HSE06 gained 0.02 eV at +1, 0.02 eV at 0 and 0.04 eV at −1.", "The levels on the other sites are only for information, and are from r²SCAN's energies in the first supercell, counted from HSE06's valence-band top. On O3 it costs 0.21 eV more in mid-gap, and has (+1/0) shallow, under 0.01 eV from the conduction-band bottom by a hydrogen-like model, though that isn't settled. On O1 it costs 0.75 eV more in mid-gap, and has (+1/−1) at 2.54 eV. On O3 the levels aren't settled, since at a charge of −1 the whole cell rearranged. Started from the same rearrangement, the perfect supercell gains nothing that matters in PBEsol, so the rearrangement is the defect's own, and reaches too far for this cell. So a lower state on another site may have been missed.", "The remaining notes are on the crystal's structure and ground state.", "Learned potentials relaxed some other structures of this formula and put them higher, and DFT didn't calculate them, so one may still be lower.", "Without spin–orbit coupling, a wide gap in r²SCAN of an oxide of Bi is typically within about 10% of the measured edge of absorption."]}, "run_times": {"this_property": ["Our DFT code, r²SCAN single point (16 atoms, 36 k-points): 23 s on 4 vCPUs (Intel Xeon).", "Our DFT code, HSE06 single point with band energies (16 atoms, 24 k-points, bands at 2 k-points): 41 s on 16 vCPUs (AMD EPYC).", "Our DFT code, r²SCAN single point with band energies (16 atoms, 100 k-points, bands at 4 k-points): 21 s on 4 vCPUs (AMD EPYC).", "Our DFT code, r²SCAN DFPT Γ-point phonons, permittivity and Born charges with their ground state (16 atoms, 36 k-points, further k-points of its own for the field's response): 37 s on 16 vCPUs (AMD EPYC).", "Our DFT code, r²SCAN DFPT Γ-point phonons with their ground state (16 atoms, 200 k-points): 93 s on 16 vCPUs (AMD EPYC).", "pydefect, finite-size charge corrections, 38 runs: 2 to 3 s each on 4 vCPUs (AMD EPYC), summing to 86 s.", "Its runs, timed or not, include those on the perfect crystal, and the semilocal search for the defect's structures."]}}